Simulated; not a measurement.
{"formula": "La5Si2BO13", "space_group": "Pm", "property": "surface energy and band edges", "of": {"face": "(1 1 0)", "terminations": ["O (out of 3 O), with La at 0.32 Å, 2 O (out of 3 O) at 0.87 Å and LaBO at 1.23 Å beneath it as cut", "O (out of 3 O), with La at 0.39 Å, 2 O (out of 3 O) at 0.90 Å and LaSiO at 1.31 Å beneath it as cut"]}, "method": {"name": "r²SCAN on a slab", "program": "dft"}, "notes": ["The cut isn't flat, but goes round some atoms.", "The cut breaks 17.1 La–O (2.30 to 2.90 Å) bonds per nm², for the two new faces together.", "The slab's two sides differ, so its energy and stress are their means, and any pair of numbers is in the order of the terminations.", "The slab is bare and stoichiometric. A learned potential (PET-OMat) chose its cut.", "The remaining notes are on the crystal's structure and ground state.", "The gap in r²SCAN is typically 20 to 30% too narrow, by our tests."], "caution": "Some of these results are doubtful; see the notes after them.", "values": {"mean_surface_energy_J_per_m2": null, "ionisation_energy_eV": null, "electron_affinity_eV": null}, "structure": {"cell": {"a": 9.532, "b": 7.235, "c": 9.552, "beta": 119.79}, "sites": [["La", "1a", 0, 0, 0], ["La", "1a", 0.2045, 0, 0.7482], ["La", "1a", 0.4925, 0, 0.242], ["La", "1b", 0.2357, 0.5, 0.2309], ["La", "1b", 0.4816, 0.5, 0.9836], ["La", "1b", 0.987, 0.5, 0.7752], ["La", "2c", 0.5872, 0.2482, 0.6713], ["La", "2c", 0.9033, 0.2518, 0.3283], ["Si", "1a", 0.2735, 0, 0.4053], ["Si", "1a", 0.6016, 0, 0.9648], ["Si", "1b", 0.2077, 0.5, 0.5978], ["Si", "1b", 0.6444, 0.5, 0.3704], ["B", "1a", 0.8347, 0, 0.6261], ["B", "1b", 0.8706, 0.5, 0.0316], ["O", "1a", 0.0781, 0, 0.3267], ["O", "1a", 0.2437, 0, 0.005], ["O", "1a", 0.3679, 0, 0.6011], ["O", "1a", 0.6533, 0, 0.5385], ["O", "1a", 0.7064, 0, 0.8729], ["O", "1a", 0.7216, 0, 0.1587], ["O", "1a", 0.8981, 0, 0.5121], ["O", "1b", 0.1116, 0.5, 0.4014], ["O", "1b", 0.2424, 0.5, 0.9933], ["O", "1b", 0.4021, 0.5, 0.6736], ["O", "1b", 0.5701, 0.5, 0.4895], ["O", "1b", 0.7567, 0.5, 0.8525], ["O", "1b", 0.7804, 0.5, 0.123], ["O", "1b", 0.8406, 0.5, 0.4707], ["O", "2c", 0.1453, 0.318, 0.651], ["O", "2c", 0.3331, 0.1821, 0.348], ["O", "2c", 0.4879, 0.182, 0.906], ["O", "2c", 0.5901, 0.319, 0.2537], ["O", "2c", 0.8906, 0.1686, 0.7346], ["O", "2c", 0.9766, 0.3308, 0.0794]], "relaxed_in": "r²SCAN", "starting_structure": "a calculated one from the Materials Project", "slab": {"atoms": 126, "thickness_A": 16.3, "surface_cell": {"a": 9.55, "b": 11.97, "gamma": 66.7}}}, "ground_state": {"method": "r²SCAN", "program": "dft", "energy_above_hull_meV_per_atom": 5, "magnetic_order": "none"}, "notes_on_the_results": {"notes": ["As cut, the slab has an electric field inside, from a polar cut or from charge that passes between its sides, and it wasn't relaxed. Another termination of this face needn't have one. Such a field tilts a slab's levels, and makes its energy depend on its thickness. So its figures are unreliable, and none is given as a value."], "on_the_method": {"known_error": "None applies, since it gives no value."}}, "run_times": {"this_property": ["The learned potential PET-OMat, first guess at the structure, which DFT may not use (42 atoms): 21 s on 4 vCPUs (AMD EPYC).", "The learned potential PET-OMat, screening and relaxations of candidate slabs, 5 runs (at most 128 atoms): from 2.0 min (1 face) to 9.7 min (12 faces) on 16 vCPUs, summing to 20 min.", "r²SCAN single point, 28 runs: from 14 s (42 atoms, 3×3×3 k-mesh) to 8.4 min (126 atoms, 30 k-points, cell with vacuum) on 16 vCPUs, summing to 66 min.", "r²SCAN relaxation in a fixed cell, 4 runs (4 k-points, cell with vacuum): from 63 s (84 atoms, 6 steps) to 2.5 min (126 atoms, 8 steps) on 16 vCPUs (AMD EPYC), summing to 6.9 min.", "r²SCAN single point with band energies, 3 runs: from 17 s (42 atoms, 20 k-points, bands at 1 k-point) to 3.8 min (126 atoms, 6 k-points, bands at 14 k-points, cell with vacuum) on 16 vCPUs, summing to 7.1 min.", "r²SCAN single point with band energies (42 atoms, 12 k-points, bands at 1 k-point): 35 s on 4 vCPUs (AMD EPYC).", "HSE06 single point with band energies (42 atoms, 12 k-points, bands at 1 k-point): 16 s on 32 vCPUs (AMD EPYC).", "HSE06 single point, 2 runs (84 atoms, 4 k-points, cell with vacuum): 3.2 to 3.4 min each on 16 vCPUs (AMD EPYC).", "Together these used 29 vCPU-hours.", "These runs were for 7 cuts of its faces together."]}}